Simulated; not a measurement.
{"material": "A free film of antipolar orthorhombic (Pbca) ZrO2 with (001) faces, 6 layers of cations thick, at +3% biaxial strain, bare", "series": ["A free film of antipolar orthorhombic (Pbca) ZrO2 with (001) faces, 6 layers of cations thick, bare. What changes is the strain.", "A free film of ZrO2 with faces that come from the fluorite cube's {100}, 6 layers of cations thick, at +3% biaxial strain, bare. What changes is the phase and its face.", "A free film of a compound in the phase antipolar orthorhombic (Pbca) with (001) faces, 6 layers of cations thick, at +3% biaxial strain, bare. What changes is the compound."], "method": "Plane-wave PAW DFT in VASP 6.6.1, with static nuclei and a 600 eV cutoff, on a neutral periodic film of Zr24O48 with 14 Å of vacuum and a dipole correction. It was cut from the crystal's r²SCAN+rVV10 structure (indexed on a cell of 10.068, 5.263 and 5.085 Å at 90.0°, 90.0° and 90.0°), with a face of 5.421 × 10.370 Å at 90.0°. Energies are on a 2×1 k-mesh that is shifted off Γ. Levels are on a 2×2 one with Γ, which can miss a band's edge, and so are HSE06's energies, as differences from r²SCAN+rVV10's. One-shot HSE06 is HSE06's energy and levels on r²SCAN+rVV10's orbitals, without self-consistency. There is no vibrational energy, substrate or electrode. The learned potential PET-MAD, with an electrostatic term of ours, relaxed 1696 arrangements of a face on 5 cuts of the crystal, with the inside held, and then 95 whole films. It also relaxed 17 starts made from the forms that like films take at another thickness or strain, in a smaller cell or in a like compound. With steps from PET-MAD, r²SCAN+rVV10 relaxed 10 structures, and this is the lowest that keeps the phase. The others ended +0.06, +0.09, +0.09, +0.09, +0.18, +0.43, +0.51, +0.61 and -1.43 eV from it. No larger cell was searched, and no other phase unless this film or a like one fell into it. Every atom was free, with no symmetry. The other functionals' values are single points on that structure and on its crystal's. By our own marks, a film keeps its phase if at most a twentieth of its middle layers' bonds break, as few are new, and as vectors they lie within 0.35 Å of the crystal's on average. A bond that moves by over 1.2 Å counts as broken.", "known_errors": ["r²SCAN+rVV10's bare surface energies, as means over Wulff shapes, against 17 measured on oxides, nearly all by calorimetry on powders: 28% off on average (our mark is 25%), and 7 are too large in size; the changes between them are 79% off (mark 50%), and 37 of 49 go the right way. This missed our marks. The measurements disagree too: monoclinic ZrO2 has 3.45 J/m² by its heat of solution (Radha et al., 2009), and 1.93 by that of adsorbing water (Drazin and Castro, 2015).", "r²SCAN+rVV10's shifts of the outer atoms, against 18 from diffraction on TiO2, Al2O3, MgO and ZnO: 64% off on average (our mark is 40%), and 12 are too large in size; 16 of 18 have the right sign. This missed our marks.", "The crystals' ionisation energies in HSE06, one-shot or self-consistent, against 9 from photoemission on oxides and GaN: 7% off on average (our mark is 10%), and 3 are too large in size; the changes between them are 71% off (mark 50%), and 24 of 27 go the right way. This missed our marks.", "A search with twice the effort, from another seed, found a lower form, by over 0.02 J/m², in 0 of 40 bare films that keep their phase. The largest gain was 0.00 J/m², or 0% of their mean surface energy.", "The records give the forms so found, but a film with no such start may have missed as much.", "In PBEsol, Quantum ESPRESSO's energies for each area differ from VASP's by 1.1% on average, in 82 of our bare films.", "On average over the 319 of our bare ZrO2 films that had both, one-shot HSE06 differs from self-consistent HSE06 by 0.2% in the energy for each area, +0.05 eV (+0.6%) in the ionisation energy and +0.12 eV (+2.4%) in the gap."], "doubts": ["It was cut through a plane of cations, which left at least one face grooved or stepped, with its outer plane only partly filled. Its layers here are equal groups of cations in order of their heights as cut, and one may span two planes.", "Some of these results are doubtful; see the notes after them."], "thickness_at_the_crystal's_density_nm": 1.49, "r²SCAN+rVV10_phase": "Of the 100 bonds that its middle has as cut, it has broken 0, and it has made 0 new. As vectors they lie 0.09 Å from the crystal's. The coordination there is 6.7. So it keeps its phase. It is only metastable, as another film that was found lies 1.43 eV a cell (60 meV per cation) lower in r²SCAN+rVV10, at the same lattice. Of the 84 bonds that that one's middle has as cut, it has broken 14, and it has made 0 new. As vectors they lie 0.63 Å from the crystal's. The coordination there is 6.6. So it has left its phase, as it was cut. Of the compound's crystals that we calculated, each turned and strained to fit, the nearest to its middle is monoclinic (P2₁/c), with the atoms a root-mean-square 0.19 Å off, and the next is non-polar orthorhombic (Pbcn), at 0.33 Å. That is no close fit.", "energies": {"about": "The film's energy over that of its crystal under the same strain, for the area of its two faces, so it's their mean.", "surface_energy_J_per_m2": {"r²SCAN+rVV10": 1.825, "r²SCAN": 1.578, "PBEsol": 1.439, "LDA": 1.66, "one-shot HSE06": 1.442, "spread_as_percent_of_the_main_value": 21}, "the_compound's_usual_phase": "monoclinic (P2₁/c)", "the_film's_energy_over_that_phase's_crystal_meV_per_cation": {"r²SCAN+rVV10": 641.1, "r²SCAN": 576.3, "PBEsol": 556.9, "LDA": 646.5, "one-shot HSE06": 573.8}, "its_own_crystal's_part_of_that_meV_per_cation": {"r²SCAN+rVV10": 107.5, "r²SCAN": 115.0, "PBEsol": 136.2, "LDA": 161.1, "one-shot HSE06": 152.3}}, "r²SCAN+rVV10_stress": {"about": "The film's stress beyond its crystal's, as the mean of its two faces. It's positive where a face would shrink, and x is along the cell's first axis.", "surface_stress_N_per_m": {"xx": -1.58, "yy": -0.64, "xy": -0.01}, "the_crystal's_own_GPa": {"xx": 13.83, "yy": 12.66, "xy": 0.02}}, "levels_eV": {"the_top's_vacuum_over_the_bottom's": {"r²SCAN+rVV10": 0.0, "r²SCAN": 0.0, "PBEsol": 0.0, "LDA": 0.0}, "about_the_edges": "Against the vacuum beside each face. The film's own edges are its last filled and first empty levels, wherever in the film they lie. The crystal's edges are those of the bulk, placed by the mean potential at the middle layers' cations, so they leave out surface states and confinement.", "the_film's_own_edges": {"r²SCAN+rVV10": {"top": {"ionisation_energy": 7.21, "electron_affinity": 3.52}, "bottom": {"ionisation_energy": 7.2, "electron_affinity": 3.52}, "gap": 3.68}, "one-shot HSE06": {"top": {"ionisation_energy": 7.95, "electron_affinity": 3.09}, "bottom": {"ionisation_energy": 7.94, "electron_affinity": 3.08}, "gap": 4.86}}, "the_crystal's_edges": {"r²SCAN+rVV10": {"top": {"ionisation_energy": 7.67, "electron_affinity": 3.58}, "bottom": {"ionisation_energy": 7.67, "electron_affinity": 3.58}, "gap": 4.09}, "one-shot HSE06": {"top": {"ionisation_energy": 8.41, "electron_affinity": 3.11}, "bottom": {"ionisation_energy": 8.41, "electron_affinity": 3.11}, "gap": 5.3}}}, "r²SCAN+rVV10_structure": {"about": "Coordinations are Hoppe's effective ones, with their weighted bond lengths. An anion's charge is Bader's, with its hydrogens'. A face's anions are those down to 1.2 Å under its outer layer of cations.", "space_group_within_0.05_A": "Pca2_1", "its_cut_leaves_two_like_faces": true, "the_crystal": {"coordination": 6.9, "bond_A": 2.179, "bader_charge_e": 2.68, "anions": ["8 O on 3 cations at 2.14 Å, -1.34 e", "8 O on 4 cations at 2.22 Å, -1.35 e"]}, "layers_of_cations_from_the_top": {"coordination": [5.5, 6.6, 6.7, 6.7, 6.6, 5.5], "bond_A": [2.112, 2.17, 2.178, 2.178, 2.17, 2.112], "bader_charge_e": [2.61, 2.66, 2.68, 2.68, 2.66, 2.61]}, "each_face's_anions_and_any_foreign_ones_inside": {"top": ["2 O on 2 cations at 1.98 Å, -1.22 e", "4 O on 3 cations at 2.14 Å, -1.30 e", "2 O on 4 cations at 2.22 Å, -1.35 e"], "bottom": ["2 O on 2 cations at 1.98 Å, -1.22 e", "4 O on 3 cations at 2.14 Å, -1.30 e", "2 O on 4 cations at 2.23 Å, -1.35 e"]}, "cell_A": [[5.421, 0.0, 0.0], [0.0, 10.37, 0.0], [0.0, 0.0, 30.1]], "fractional_positions": {"O": "0.7242 0.7834 0.7677; 0.2242 0.7163 0.7676; 0.2637 0.9943 0.7092; 0.7638 0.5054 0.7092; 0.7916 0.0057 0.7063; 0.2917 0.4941 0.7062; 0.8027 0.7531 0.6853; 0.3027 0.7467 0.6853; 0.3700 0.2126 0.6482; 0.8700 0.2871 0.6482; 0.2259 0.9807 0.6242; 0.7260 0.5190 0.6242; 0.7486 0.0236 0.6233; 0.2487 0.4762 0.6233; 0.1127 0.7071 0.6012; 0.6126 0.7926 0.6012; 0.6142 0.2896 0.5634; 0.1142 0.2102 0.5634; 0.2490 0.9807 0.5416; 0.7490 0.5191 0.5416; 0.7258 0.0212 0.5409; 0.2258 0.4786 0.5409; 0.8629 0.7891 0.5190; 0.3629 0.7107 0.5190; 0.3629 0.2107 0.4809; 0.8629 0.2892 0.4809; 0.2257 0.9786 0.4590; 0.7258 0.5213 0.4590; 0.7489 0.0192 0.4583; 0.2490 0.4807 0.4583; 0.1142 0.7103 0.4366; 0.6142 0.7896 0.4365; 0.6126 0.2927 0.3987; 0.1126 0.2072 0.3987; 0.2486 0.9763 0.3767; 0.7486 0.5237 0.3767; 0.2260 0.4808 0.3757; 0.7260 0.0191 0.3757; 0.8700 0.7873 0.3518; 0.3699 0.7128 0.3517; 0.8028 0.2532 0.3147; 0.3028 0.2468 0.3147; 0.2915 0.9942 0.2937; 0.7915 0.5059 0.2937; 0.2637 0.4945 0.2907; 0.7636 0.0056 0.2907; 0.7236 0.2838 0.2324; 0.2236 0.2162 0.2323", "Zr": "0.0239 0.8424 0.7347; 0.5239 0.6573 0.7347; 0.5260 0.9115 0.6685; 0.0260 0.5883 0.6685; 0.0257 0.1075 0.6649; 0.5258 0.3922 0.6649; 0.4532 0.1192 0.5830; 0.9533 0.3806 0.5830; 0.9507 0.8758 0.5817; 0.4506 0.6240 0.5817; 0.0206 0.1130 0.5003; 0.5207 0.3869 0.5002; 0.0207 0.6130 0.4997; 0.5207 0.8869 0.4997; 0.4506 0.1241 0.4182; 0.9507 0.3758 0.4182; 0.4532 0.6192 0.4170; 0.9533 0.8807 0.4170; 0.5257 0.8923 0.3350; 0.0257 0.6077 0.3350; 0.5259 0.4116 0.3314; 0.0259 0.0884 0.3314; 0.0237 0.3425 0.2652; 0.5237 0.1575 0.2652"}}, "notes_on_the_results": {"doubts": ["Any faces with which it leaves its phase are passed over, so its faces needn't be those that it has at other thicknesses.", "No barrier towards the lower film was calculated, so this one may only rest on a shoulder on the way there."]}, "run_times": ["a crystal's r²SCAN+rVV10 relaxation in VASP, with steps from PET-MAD, 11 runs (12 to 24 atoms): 274 to 1,537 s each on 16 vCPUs (AMD EPYC, Intel Xeon).", "a search of the faces with the learned potential PET-MAD, 6 runs (72 atoms): 198 to 604 s each on 16 vCPUs (Intel Xeon).", "a film's r²SCAN+rVV10 relaxation in VASP, with steps from PET-MAD, 11 runs (72 atoms): 850 to 2,444 s each on 16 vCPUs (AMD EPYC, Intel Xeon).", "relaxations with the learned potential PET-MAD, 4 runs (72 atoms): 58 to 194 s each on 8 vCPUs (AMD EPYC, Intel Xeon).", "a film's single points in VASP, in r²SCAN+rVV10, r²SCAN, PBEsol and the LDA, with Bader's charges by critic2 (72 atoms): 2,076 s on 16 vCPUs (AMD EPYC).", "a film's one-shot HSE06 single point in VASP, after one in r²SCAN+rVV10 (72 atoms): 1,415 s on 32 vCPUs (Intel Xeon).", "a crystal's single points in VASP, in r²SCAN+rVV10, r²SCAN, PBEsol and the LDA, with Bader's charges by critic2, 2 runs (24 atoms): 323 to 461 s each on 8 vCPUs (Intel Xeon).", "a crystal's one-shot HSE06 single point in VASP, after one in r²SCAN+rVV10, 3 runs (24 atoms): 269 to 436 s each on 16 vCPUs (AMD EPYC).", "a crystal's single points in VASP, in r²SCAN+rVV10, r²SCAN, PBEsol and the LDA, with Bader's charges by critic2, 2 runs (12 to 24 atoms): 179 to 523 s each on 16 vCPUs (AMD EPYC).", "a crystal's one-shot HSE06 single point in VASP, after one in r²SCAN+rVV10 (12 atoms): 197 s on 8 vCPUs (AMD EPYC).", "a crystal's r²SCAN+rVV10 relaxation in VASP, with steps from PET-MAD, 2 runs (12 atoms): 330 to 446 s each on 8 vCPUs (Intel Xeon)."]}